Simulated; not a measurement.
{"formula": "Cs2Cu2ZrSe4", "space_group": "C222", "property": "Bader charges", "method": {"name": "r²SCAN+rVV10, with Bader's analysis of the density", "program": "our DFT code", "known_error": "In our tests on over 100 crystals, our DFT code's and VASP's mean charges of an element differed by 0.01 e in the median, and by about 0.3 e at most, in perchlorates, where our DFT code's match a calculation with all the electrons."}, "notes": ["A Bader charge is not an oxidation state: in a salt it's usually smaller, and in an alloy it also counts how the atoms share the space.", "Our own script averages the atoms' charges, and gives any maximum of the density on a bond between two like atoms of a non-metal or metalloid to those atoms.", "The remaining notes are on the crystal's structure and ground state.", "r²SCAN+rVV10 puts Cu's and Ag's filled d levels too high, so such a compound's gap is typically 0.6 to 1.1 eV too narrow, and can close."], "values": {"mean_charges_e": {"Cs": 0.78, "Cu": 0.31, "Zr": 1.82, "Se": -1.0}, "mean_basin_volumes_Å3": {"Cs": 35.5, "Cu": 15.8, "Zr": 14.7, "Se": 33.7}}, "structure": {"cell": {"a": 5.918, "b": 14.398, "c": 5.923}, "sites": [["Cs", "4k", 0.25, 0.25, 0.2579], ["Cu", "2a", 0, 0, 0], ["Cu", "2c", 0.5, 0, 0.5], ["Zr", "2b", 0, 0.5, 0], ["Se", "8l", 0.2461, 0.0952, 0.747]], "relaxed_in": "r²SCAN+rVV10", "starting_structure": "a calculated one, made by putting other elements into a structure from the Materials Project or the Crystallography Open Database and relaxing it with the learned potential PET-OMat"}, "ground_state": {"method": "r²SCAN+rVV10", "program": "our DFT code", "energy_above_hull_meV_per_atom": 13, "magnetic_order": "none"}, "run_times": {"this_property": ["Our DFT code, r²SCAN+rVV10 single point with Bader charges (9 atoms, 160 k-points): 79 s on 4 vCPUs (Intel Xeon)."]}}